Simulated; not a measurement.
{"formula": "BaSrZn2O2Te2", "space_group": "P3m1", "property": "Seebeck coefficient against doping and temperature", "of": {"carriers": "electrons"}, "method": {"name": "Boltzmann equation at a constant relaxation time, on r²SCAN's bands with spin–orbit coupling", "program": "The DFT code and BoltzTraP2 26.3.1", "known_error": "In our only tests with gaps over 1 eV in r²SCAN, on three oxides and TiCoSb, whose gaps reach 2.2 eV, it fell short of all 14 measured coefficients, typically by a third. Our checks add no k-points between the lines that a note describes, so a value can occasionally be off by several times what they show, above all where many bands cross near an edge, as in a supercell."}, "notes": ["Each mass is that of one parabolic band with as many electrons and the same conductivity or Seebeck coefficient.", "The values without an axis are for grains of all orientations side by side.", "While one sign of carrier conducts, the coefficient depends on how the relaxation time changes with energy, and not on its length. The second set of values has scattering in proportion to the density of states, which in doped crystals missed measurements by more, nearly always falling short, and sometimes had the wrong sign.", "Doping only moves the Fermi level in the static crystal's bands, which is crude at 10²¹ per cm³. Phonon drag and polarons are left out, and whether the crystal can be so doped or so heated isn't calculated.", "The remaining notes are on the crystal's structure and ground state.", "The gap in r²SCAN is typically 20 to 30% too narrow, by our tests.", "With spin–orbit coupling a gap in r²SCAN is usually too narrow, so it needn't be nearer the real one than the gap without."], "values": {"net_doping_per_cm3": [1e+18, 1e+19, 1e+20, 1e+21], "seebeck_coefficient_microvolt_per_K": {"300 K": [-304, -129, -66, -44], "600 K": [-413, -229, -144, -84], "900 K": [-530, -342, -214, -114]}, "seebeck_coefficient_with_scattering_by_density_of_states_microvolt_per_K": {"300 K": [-256, -88, 21, -12], "600 K": [-340, -152, -7, -16], "900 K": [-403, -210, -49, -12]}, "seebeck_coefficient_by_axis_microvolt_per_K": {"a": {"300 K": [-305, -130, -73, -45], "600 K": [-418, -236, -155, -86], "900 K": [-543, -355, -226, -117]}, "c": {"300 K": [-300, -125, -31, -23], "600 K": [-391, -203, -75, -38], "900 K": [-465, -273, -124, null]}}, "conductivity_over_relaxation_time_1e18_per_ohm_m_s": {"300 K": [0.12, 1.2, 9.3, 69], "600 K": [0.11, 1.1, 8.9, 66], "900 K": [0.096, 0.94, 8.2, 62]}, "conductivity_over_relaxation_time_by_axis_1e18_per_ohm_m_s": {"a": {"300 K": [0.14, 1.4, 12, 98], "600 K": [0.14, 1.3, 12, 94], "900 K": [0.12, 1.2, 11, 89]}, "c": {"300 K": [0.078, 0.74, 4.4, 9.5], "600 K": [0.067, 0.63, 3.7, 9.3], "900 K": [0.047, 0.44, 2.9, 8.7]}}, "fermi_level_above_the_conduction_band_bottom_eV": {"300 K": [-0.02, 0.06, 0.27, 0.49], "600 K": [-0.11, 0.03, 0.23, 0.48], "900 K": [-0.24, -0.05, 0.17, 0.46]}, "conductivity_mass_in_electron_masses": {"300 K": [0.23, 0.24, 0.3, 0.41], "600 K": [0.25, 0.26, 0.32, 0.43], "900 K": [0.29, 0.3, 0.35, 0.45]}, "seebeck_mass_in_electron_masses": {"300 K": [0.23, 0.23, 0.49, 1.5], "600 K": [0.27, 0.29, 0.62, 1.5], "900 K": [0.44, 0.48, 0.78, 1.4]}, "highest_power_factor_over_relaxation_time_1e10_W_per_m_K2_s": {"300 K": 16, "600 K": 48, "900 K": 81}, "doping_at_that_power_factor_per_cm3": {"300 K": 4e+20, "600 K": 7e+20, "900 K": 8e+20}, "seebeck_coefficient_at_that_power_factor_microvolt_per_K": {"300 K": -70, "600 K": -100, "900 K": -124}, "with_a_coefficient_of_at_least_100_microvolt_per_K": {"highest_power_factor_over_relaxation_time_1e10_W_per_m_K2_s": {"300 K": 2.0}, "doping_at_that_power_factor_per_cm3": {"300 K": 9e+18}, "seebeck_coefficient_at_that_power_factor_microvolt_per_K": {"300 K": -134}}, "gap_of_these_bands_eV": 2.29}, "structure": {"cell": {"a": 4.253, "c": 12.599}, "sites": [["Ba", "1a", 0, 0, 0], ["Sr", "1b", "1/3", "2/3", 0.5003], ["Zn", "1c", "2/3", "1/3", 0.3066], ["Zn", "1c", "2/3", "1/3", 0.7916], ["O", "1c", "2/3", "1/3", 0.4566], ["O", "1c", "2/3", "1/3", 0.942], ["Te", "1a", 0, 0, 0.7074], ["Te", "1b", "1/3", "2/3", 0.222]], "relaxed_in": "r²SCAN", "starting_structure": "a calculated one from the Open Quantum Materials Database"}, "ground_state": {"method": "r²SCAN", "program": "dft", "energy_above_hull_meV_per_atom": 29, "magnetic_order": "none"}, "notes_on_the_results": {"notes": ["The bands have a gap of 2.29 eV, against a gap of 2.54 eV without spin–orbit coupling.", "The sums count the calculated bands' states within 1.2 eV of the band edges, with BoltzTraP2's limit on the Fermi function's argument (fd._FD_XMAX) set to 60. For the second set, our script finds the mean squared velocity at each energy in bins of 0.005 meV, on up to eight randomly shifted k-meshes.", "BoltzTraP2 interpolated the bands from 921 k-points that symmetry leaves distinct, and misses further points near the edges by about 1 meV. The crystal's lattice planes lie up to 12.6 Å apart, so each k-point near a band edge was put on a line of 16 across the zone, at right angles to those planes. As a check, the sums were repeated with lines of half as many, and with a Fourier series that is smoother from one line to the next, each time with other random shifts. That changes the given tables of Seebeck coefficients and conductivities by 2% or less, with a coefficient's size taken as at least 86 μV/K and at most 500. Any that it changes by over 5%, or doesn't give, is null, as is an axis's coefficient wherever its conductivity is. So is any mass or power factor that rests on one, or itself changes by over 10%, or whose best doping isn't settled.", "The highest power factor is sought among the dopings of 10¹⁷ to 10²¹ per cm³ that give the coefficient the carriers' own sign, and leave the Fermi level within 0.5 eV of the gap. At 300 K its coefficient is under 100 μV/K in size, so the carriers' own conduction of heat would leave a poor thermoelectric."]}, "run_times": {"this_property": ["r²SCAN+SOC single point with band energies, 3 runs (8 atoms, 54 k-points): from 16 s (bands at 27 k-points) to 43 s (bands at 71 k-points) on 16 vCPUs (Intel Xeon), summing to 88 s.", "r²SCAN+SOC single point with band energies (8 atoms, 54 k-points, bands at 12 k-points): 35 s on 4 vCPUs (Intel Xeon).", "r²SCAN+SOC single point with band energies, 4 runs (8 atoms, 54 k-points): from 2.6 min to 6.9 min (both of those: bands at 197 k-points) on 4 vCPUs (Intel Xeon), summing to 18 min.", "BoltzTraP2, band interpolation and Boltzmann transport, 3 runs (8 atoms, 16 bands): from 41 s to 60 s (both of those: 921 irreducible k-points) on 4 vCPUs (Intel Xeon), summing to 2.4 min.", "Together these used 1.8 vCPU-hours."]}}